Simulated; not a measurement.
{"formula": "KAlAs2O7", "space_group": "P-1", "property": "dielectric response", "method": {"name": "r²SCAN perturbation theory, at 0 K", "program": "dft", "known_error": "In our tests against measurements, in r²SCAN, electronic permittivities of main-group and closed-shell compounds were typically 4% too high (65 crystals), and static ones under 20 were 4% off (85, mostly measured at room temperature)."}, "notes": ["The indices and the reflectance, at normal incidence, hold well below the gap and above the vibrations, and the polarisability is by Clausius and Mossotti's relation. A single permittivity is a mean over directions, and the single index and the reflectance follow from the mean electronic permittivity. The principal indices are listed lowest first, and the birefringence is their spread.", "Tensors have x along a and y in the plane of a and b, and a Born tensor is that of the atom at its site's listed position, with a row for each direction of the field. An element's sites are numbered in the structure's order.", "The listed frequencies are harmonic, at Γ and transverse, with each degenerate set given once. Stability away from Γ wasn't calculated.", "The remaining notes are on the crystal's structure and ground state.", "The gap in r²SCAN is typically 20 to 30% too narrow, by our tests."], "structure": {"cell": {"a": 6.21, "b": 6.3, "c": 8.142, "alpha": 96.43, "beta": 104.74, "gamma": 102.87}, "sites": [["K", "1a", 0, 0, 0], ["K", "1b", 0, 0, 0.5], ["Al", "2i", 0.3763, 0.692, 0.2259], ["As", "2i", 0.173, 0.4678, 0.8109], ["As", "2i", 0.4872, 0.2459, 0.3357], ["O", "2i", 0.0955, 0.6909, 0.2775], ["O", "2i", 0.2153, 0.6503, 0.9865], ["O", "2i", 0.2235, 0.6282, 0.6512], ["O", "2i", 0.3191, 0.3825, 0.2198], ["O", "2i", 0.3371, 0.2898, 0.8212], ["O", "2i", 0.4216, 0.9947, 0.2203], ["O", "2i", 0.4564, 0.2468, 0.5328]], "relaxed_in": "r²SCAN", "starting_structure": "a measured one from the Crystallography Open Database"}, "values": {"static_permittivity": 9.87, "electronic_permittivity": 2.78, "ionic_permittivity": 7.09, "refractive_index": 1.67, "principal_refractive_indices": [1.634, 1.677, 1.688], "birefringence": 0.054, "reflectance_below_the_gap": 0.062, "electronic_polarisability_Å3_per_formula_unit": 13.1, "static_permittivity_tensor": [[7.71, 1.21, -1.64], [1.21, 10.4, -4.4], [-1.64, -4.4, 11.5]], "electronic_permittivity_tensor": [[2.77, 0.06, -0.07], [0.06, 2.78, 0.03], [-0.07, 0.03, 2.78]], "born_charges_e": [{"site": "K1", "mean": 1.23, "tensor": [[1.24, 0, 0.13], [-0.01, 1.34, -0.04], [0.12, 0.06, 1.12]]}, {"site": "K2", "mean": 1.23, "tensor": [[1.28, 0.05, 0.05], [-0.01, 1.29, 0.22], [-0.05, 0.09, 1.13]]}, {"site": "Al", "mean": 3.45, "tensor": [[3.39, -0.32, -0.44], [-0.12, 3.37, 0.08], [0.44, 0.02, 3.6]]}, {"site": "As1", "mean": 3.37, "tensor": [[3.71, 0.49, -0.42], [0.18, 3.03, -0.35], [-0.29, 0.12, 3.38]]}, {"site": "As2", "mean": 3.39, "tensor": [[3.04, 0.12, 0.08], [0.36, 3.86, 0.26], [-0.47, -0.19, 3.27]]}, {"site": "O1", "mean": -1.66, "tensor": [[-2.38, -0.38, -0.05], [-0.38, -1.3, -0.17], [-0.18, -0.2, -1.31]]}, {"site": "O2", "mean": -1.63, "tensor": [[-1.29, 0.13, 0.18], [0.13, -1.18, -0.23], [0.04, -0.36, -2.4]]}, {"site": "O3", "mean": -1.7, "tensor": [[-1.94, -0.77, 0.4], [-0.78, -1.82, 0.58], [0.39, 0.57, -1.33]]}, {"site": "O4", "mean": -1.55, "tensor": [[-1.41, 0.41, -0.23], [0.21, -1.9, 0.2], [-0.24, 0.26, -1.33]]}, {"site": "O5", "mean": -1.56, "tensor": [[-2.12, 0.23, 0.21], [0.35, -1.33, -0.02], [0.16, -0.03, -1.24]]}, {"site": "O6", "mean": -1.71, "tensor": [[-1.1, 0.07, 0.01], [0.12, -2.76, -0.44], [-0.04, -0.35, -1.28]]}, {"site": "O7", "mean": -1.64, "tensor": [[-1.16, -0.02, 0.18], [-0.07, -1.29, 0], [0.16, 0.09, -2.47]]}], "infrared_active_frequencies_cm-1": [30, 74, 111, 128, 135, 142, 172, 182, 193, 208, 239, 242, 268, 286, 305, 325, 327, 348, 358, 417, 441, 465, 480, 497, 508, 580, 728, 872, 879, 895, 904, 924, 996], "permittivity_that_each_adds": [3.04, 0.32, 0.23, 0.18, 0.07, 0.2, 0.05, 0.02, 0.04, 0.04, 0.2, 0.02, 0.33, 0.13, 0.27, 0.23, 0.09, 0.1, 0.04, 0.23, 0.1, 0.04, 0.21, 0.21, 0.17, 0.05, 0.15, 0.1, 0.03, 0.04, 0.12, 0.04, 0.0], "other_optical_frequencies_cm-1": [93, 103, 120, 153, 157, 188, 209, 214, 233, 251, 281, 306, 326, 351, 382, 397, 416, 441, 483, 494, 504, 511, 601, 724, 875, 880, 886, 901, 917, 967], "highest_polar_longitudinal_frequency_cm-1": 1000}, "ground_state": {"method": "r²SCAN", "program": "dft", "energy_above_hull_meV_per_atom": 0, "magnetic_order": "none"}, "notes_on_the_results": {"notes": ["Of the 7.09 that the ions add to the mean permittivity, 3.04 comes from the vibration at 30 cm⁻¹ (kinetic energy 92% K). The polar vibrations' mean frequency, weighted by what each adds and taken over inverse squares, is 45 cm⁻¹.", "The lowest optical vibration's kinetic energy is 92% K, and the highest one's 85% O and 15% As.", "The structure's symmetry forbids piezoelectricity."]}, "run_times": {"this_property": ["r²SCAN DFPT Γ-point phonons, permittivity and Born charges with their ground state (22 atoms, 40 k-points, further k-points of its own for the field's response): 87 s on 16 vCPUs (Intel Xeon)."]}}